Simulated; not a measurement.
{"formula": "K3Au3As2", "space_group": "R-3m", "property": "band gap", "method": {"name": "HSE06, without phonons or spin–orbit coupling, but for the values that name the coupling", "program": "dft", "known_error": "In our tests on 150 semiconductors to which it gave 1 to 4 eV, HSE06 missed the measured gap by 0.3 eV on average, and was up to about 1 eV too narrow in ionic ones."}, "notes": ["The change that spin–orbit coupling makes to the gap is from HSE06 made self-consistent with it.", "In our tests on 16 gaps under 4 eV, HSE06 with the coupling was 0.2 eV narrower than measured on average, and it can be 1 eV narrower in an ionic crystal.", "Coordinates of k are in the reciprocal axes of the conventional cell."], "values": {"band_gap_eV": 1.39, "gap_type": "direct", "valence_top_at": "zone-boundary point k = (0, 0, 1.5)", "conduction_bottom_at": "zone-boundary point k = (0, 0, 1.5)", "least_direct_gap_eV": 1.39, "band_gap_with_spin_orbit_eV": 1.13, "least_direct_gap_with_spin_orbit_eV": 1.13}, "structure": {"cell": {"a": 6.05, "c": 20.251}, "sites": [["K", "3a", 0, 0, 0], ["K", "6c", 0, 0, 0.4154], ["Au", "9d", 0.5, 0, 0.5], ["As", "6c", 0, 0, 0.2559]], "relaxed_in": "r²SCAN+rVV10", "starting_structure": "a calculated one, made by putting other elements into a structure from the Materials Project or the Crystallography Open Database and relaxing it with the learned potential PET-OMat"}, "ground_state": {"method": "r²SCAN+rVV10", "program": "dft", "energy_above_hull_meV_per_atom": 0, "band_gap_eV": 1.07, "band_gap_with_spin_orbit_eV": 0.8, "magnetic_order": "none"}, "run_times": {"this_property": ["HSE06 single point with band energies, 2 runs (8 atoms): 11 s (25 k-points, bands at 1 k-point) and 30 s (108 k-points, bands at 3 k-points) on 16 vCPUs (AMD EPYC).", "HSE06+SOC single point with band energies (8 atoms, 25 k-points, bands at 1 k-point): 86 s on 16 vCPUs (Intel Xeon).", "Together these used 34 vCPU-minutes."]}}